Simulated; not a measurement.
{"formula": "HfZrN2", "space_group": "R-3m", "property": "orbital make-up of the electronic states", "method": {"name": "r²SCAN, with Löwdin's projections of the states", "program": "our DFT code", "known_error": "In our tests on 61 crystals, our DFT code and VASP agreed within 0.05 eV on a centre and 1 point on a share nine times in ten, but another choice of orbitals often changes a share by 10 to 60% of itself, and typically moves a centre by 0.1 eV, or by 0.3 for an early metal's d and 0.7 for a metal's p."}, "notes": ["Our DFT code projects the states on free atoms' orbitals, made orthogonal by Löwdin's method, and our own script averages over energy, so counts and shares are approximate.", "A shell's centre is the mean energy of the middle 80% of its filled states, over all its element's atoms, and its marks are the means around their 10% and 90% points. Its count includes its share of the bonds, so a formally empty shell has one too.", "What a shell has below the lowest energy that is counted, as in the 2s bands of N, O and F, is left out, so its count can be short.", "Energies are from the Fermi level, and states are counted down to −12 eV. A shell may have gaps between its marks, so its centre is a mean and needn't be a level. Weight in a distant band can pull a mark far out, and the centre too.", "Densities of states are of both spins, and are converged to about 5%, except beside narrow peaks and in dips. Those at the Fermi level are averaged over about 0.1 eV, so beside a steep edge they take in its tail.", "The rest of the states lies in shells that aren't named, such as most elements' outer s, or in no orbital, as between the atoms. Most metals' empty p shells aren't projected on, so their neighbours' counts and shares take in part of that weight.", "These states are calculated without spin–orbit coupling, which would split Hf 5d."], "values": {"filled_shells": {"Hf 5d": {"electrons_per_atom": 2.3, "centre_eV": -4.93, "lower_mark_eV": -7.3, "upper_mark_eV": -0.8}, "Zr 4d": {"electrons_per_atom": 2.5, "centre_eV": -4.09, "lower_mark_eV": -7.0, "upper_mark_eV": -0.4}, "N 2p": {"electrons_per_atom": 4.1, "centre_eV": -5.62, "lower_mark_eV": -7.2, "upper_mark_eV": -3.8}}, "states_at_the_fermi_level_per_eV_per_atom": 0.31, "mean_states_per_eV_per_atom_in_ranges_from_the_fermi_level": {"−1.5 to 0 eV": 0.23, "−0.3 to 0 eV": 0.3, "0 to 0.3 eV": 0.32, "0 to 1.5 eV": 0.35}, "shares_at_the_fermi_level_percent": {"Zr 4d": 49, "Hf 5d": 29, "N 2p": 17, "the rest": 4}, "states_at_the_fermi_level_per_eV_per_atom_of_its_element": {"Hf 5d": 0.36, "Zr 4d": 0.61, "N 2p": 0.11}}, "structure": {"cell": {"a": 3.216, "c": 15.854}, "sites": [["Hf", "3a", 0, 0, 0], ["Zr", "3b", 0, 0, 0.5], ["N", "6c", 0, 0, 0.2538]], "relaxed_in": "r²SCAN", "starting_structure": "a calculated one from the Materials Project"}, "ground_state": {"method": "r²SCAN", "program": "our DFT code", "energy_above_hull_meV_per_atom": 50, "magnetic_order": "none"}, "notes_on_the_results": {"notes": ["Within 1.5 eV of the Fermi level the density of states, per eV and atom and averaged over about 0.1 eV, is highest (0.39) at +1.25 eV. Within 1.5 eV of the Fermi level it is lowest (0.16) at the lower end of that range.", "The remaining notes are on the crystal's structure and ground state.", "The crystal lies 50 meV per atom above another structure of this formula, one from Alexandria in space group P6_3/mmc."]}, "run_times": {"this_property": ["Our DFT code, r²SCAN single point with density of states (4 atoms, 13×13×13 k-mesh, 24×24×24 k-mesh for the density of states): 12 s on 16 vCPUs (AMD EPYC)."]}}